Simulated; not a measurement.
{"material": "amorphous Al₀.₉Ho₀.₁O₁.₅ on Si", "family": "amorphous insulators on silicon, germanium and other cubic channels", "design": {"channel": "Si", "host": "Al", "guest": "Ho", "share": 0.1, "nitrogen": 0}, "what": "band alignment of amorphous Al₀.₉Ho₀.₁O₁.₅ and Si(001), as the mean of 10 stacks", "method": "A stack is periodic, with two abrupt interfaces on Si(001), and has no native oxide, interlayer or hydrogen. No fixed charge is added. The insulator has just enough extra anions to take the electrons of the faces' cut bonds. The insulator was melted and quenched between the faces by the learned potential PET-MAD, with every mass set to 25 u, under restraints that keep the channel whole, its back bonds free of anions, the anions apart and the film unpolarised. Then r²SCAN relaxed it for up to about eight steps at one k-point, with the channel's inner planes held, and lined up the two sides by the potentials at their atoms. The insulator's edges are medians over 6 cells of the glass alone, which PET-MAD quenched and r²SCAN relaxed. They are from PBE0 with 1/ε∞ of exact exchange, in one snapshot of PET-MAD's zero-point and 300 K vibrations. The channel's edges are HSE06's at r²SCAN's lattice, with the valence edge raised as spin–orbit coupling raises r²SCAN's. The code is our DFT code, but for the channel's lattice and spin–orbit shift and the glass's ε∞, which are VASP's. VASP is version 6.6.1, in our patched build r9 for the channel, and our patched build r10 for the permittivity. Stacks and cells of the glass are tested by their structures, with limits of our own, and those that fail are left out of the means. A stack fails if no chain of bonds leads through its insulator, if it holds a molecule of N₂, or if it partly crystallised. A cell of the glass fails for either of the last two reasons, and also counts as partly crystallised if neighbouring cations' bond-order vectors q₆ overlap by over 0.5 on average. One with a bond between two anions is also run in r²SCAN on 2×2×2 k-points, and fails unless it has a gap of at least 0.5 eV there. Any that fail several tests are counted under only one. The method's own check against measurements was made without these tests. PET-MAD gives forces in two ways, as the gradient of its energy and by a quicker direct prediction, which needn't agree with it. The glass alone was quenched with the gradient. The stacks, and the glasses in the method's own check against measurements, were quenched with the direct forces. On average, the middles of the stacks' films are 93% as dense as the glass. In 1 of the 10 stacks that count, the potential bends inside the channel as if that had lost electrons to the film. The optical permittivity is from r²SCAN in VASP.", "check_against_measurements": {"summary": "This method failed its check, against internal photoemission from one group on 12 channels and photoemission from seven groups on silicon. Between channels, a change in the insulator's conduction edge over the channel's valence edge was 0.68 eV off (root mean square), where 0.5 was allowed and predicting no change gives 0.70. A change of insulator was 0.69 eV off for electrons, against 0.64, and 0.87 for holes, against 0.92. Without silica, both were about twice as far off as predicting no change. Against internal photoemission, the conduction edges of insulators other than silica lay 0.5 eV too low on silicon, on average, and 0.5 eV too high on germanium. Barriers for holes were 0.7 eV too high on average, and Al₂O₃'s and HfO₂'s on silicon 0.9 to 2.3 eV too high. Nine of the alloy channels weren't compared, SiGe among them. The channel's gap, which the barrier for electrons subtracts, is unchecked, as are the density, the permittivity and the bonds.", "properties": {}}, "known_limit": "Where our DFT code holds a lanthanide's 4f shell in the core, it uses pslibrary's PAW files with an added f projector. That projector was set by agreement with VASP, so a repeat in VASP isn't wholly independent.", "caveats": ["The potential feels no long-range field, and it sets where the ions near the interface end up, and so the interface's dipole. Melting eight pairs again in r²SCAN moved their mean barriers by up to 0.7 eV, and the standard errors leave that out.", "A stack has a gap if r²SCAN gives it over 0.3 eV at its one k-point. The others are averaged in, and the mean is unsound if they are the majority.", "The learned potential treated Ho as Y. DFT has Ho with its 4f shell in the core, so the edges leave out any 4f levels.", "By our own rule, a cell is partly crystallised if its cations' strongest Bragg peak is over half a perfect crystal's. Glassy ones have 0.15 to 0.4 of it, and some lie between.", "The hybrid's gaps of these glasses can miss those of real films by about 2 eV either way. Silica's is 9.9 eV against a measured 8.9 (Afanas'ev and Stesmans, 2000)."], "why_null": "On silicon, melts by this potential put the conduction edges of Al₂O₃, AlN and ZrO₂ 0.9 to 1.7 eV below those from internal photoemission, so such melts' barriers are left null where the cations are mostly Al or mostly Zr.", "against_photoemission": "This very pair wasn't compared. In the check's Al₂O₃ on Si, the insulator's conduction edge over the channel's valence edge is 1.37 eV below the median of 4 series of measurements (whose values span 0.6 eV), and the barrier for holes is 1.87 eV above the median of 6 series of measurements (whose values span 1.0 eV). This design may miss by another amount.", "percent_of_stacks_with_a_gap": 80.0, "channel_gap_ev": 1.117, "values": {"electron_barrier_ev": null, "hole_barrier_ev": null, "insulator_gap_ev": 7.003, "density_g_cm3": 3.687, "optical_permittivity": 2.802}, "standard_errors_of_sampling": {"electron_barrier_ev": null, "hole_barrier_ev": null, "insulator_gap_ev": 0.062, "density_g_cm3": 0.025, "optical_permittivity": 0.016}, "standard_deviation_between_stacks_ev": 0.54, "with_the_glass_edges_from": {"r2scan": {"electron_barrier_ev": null, "hole_barrier_ev": null}, "hse06": {"electron_barrier_ev": null, "hole_barrier_ev": null}, "dielectric_dependent_pbe0_at_rest": {"electron_barrier_ev": null, "hole_barrier_ev": null}}, "tests_of_the_structures": {"stacks": {"calculated": 10, "passed": 10}, "cells_of_the_glass": {"calculated": 6, "passed": 6}}, "definitions": "The barrier for holes is the channel's valence edge less the insulator's, and that for electrons is the insulator's conduction edge less the channel's. By our own rule, the glass's valence edge passes over one filled level for every 20 anions, which in oxides usually puts it 0.2 to 0.7 eV under the highest, and with nitrogen can put it further. Its conduction edge passes over up to as many empty levels that are spread over fewer than ten atoms.", "run_times": ["r²SCAN and HSE06 on the channel's crystal in our DFT code (8 atoms): 26 s on 16 vCPUs (Intel Xeon).", "melt and quench of the insulator on the channel with PET-MAD, 10 runs (234 atoms): 1,118 to 1,549 s each on 16 vCPUs (AMD EPYC).", "r²SCAN relaxation of the stack in our DFT code, 10 runs (234 atoms): 147 to 346 s each on 16 vCPUs (Intel Xeon).", "melt, quench and vibrations of the glass with PET-MAD, on its energy's gradient, 6 runs (120 atoms): 3,634 to 5,535 s each on 4 vCPUs (AMD EPYC).", "r²SCAN relaxation of the glass in our DFT code, 6 runs (120 atoms): 123 to 240 s each on 16 vCPUs (AMD EPYC).", "levels of the glass in our DFT code, once with HSE06 and twice with dielectric-dependent PBE0, 6 runs (120 atoms): 169 to 251 s each on 16 vCPUs (AMD EPYC, Intel Xeon)."]}